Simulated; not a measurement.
{"step": "Si(CH3)2(OCH(CH2N(CH3)2)(CH3))* → Si(CH3)(OCH(CH2N(CH3)2)(CH3))* + CH3*", "face": "Cu(111)", "about": "Part of a network of reactions for the thermal atomic layer deposition of Cu on itself. The slab was cut from the crystal at rev-vdW-DF2's lattice (a = 3.608 Å), and is 6.2 Å thick, with its lowest 50% of atoms held. In rev-vdW-DF2's tests of this slab with Cl, CO and an adatom, a finer k-mesh than the energies' moved an energy of adsorption by up to 0.02 eV (1.4%), a wider cell (where the site was the same) by 0.03 eV (2.2%), and more held layers by 0.04 eV (3.0%), where the percentages are of those energies' mean size.", "method": "Plane-wave PAW DFT in our DFT code. rev-vdW-DF2 made the structures and vibrations, from starts that learned potentials proposed, and r²SCAN+rVV10, optB88-vdW and RPBE are single points on those structures. optB88-vdW is close kin to rev-vdW-DF2, so their agreement shows little, and RPBE has no dispersion, so it binds large fragments too weakly. A star marks what is adsorbed. Each fragment is alone in its cell on a clean face, where a film that grows is crowded and rough. Energies are electronic, with no zero-point energy unless they say so. The slab is Cu100, with its lowest 50 atoms held, in a cell of 1.41 nm² by 25 Å, with a dipole correction. Its k-mesh is 2×2 shifted for structures and 3×3 shifted for energies, which are extrapolated from a Gaussian smearing of 0.2 eV. Each energy had a search for lower electronic states. rev-vdW-DF2's also tested for a magnet, and the other methods have spin only where it found one. Wavenumbers are with the slab held still, so by the reduced mass the stretch of a bond to one of its atoms is too low, by up to about half where that atom is much the lighter. Reactants and products are each at their lowest found, and apart, from runs that aren't among those timed here. Atoms count as bonded within 1.22 times the sum of their covalent radii plus 0.1 Å, and hollows of different stacking aren't told apart.", "search": "The learned potential PET-MAD began 18 scans and 40 guesses with the bonds half made, and refined the lowest, which it also tried at 24 other places. Another learned potential climbed from 32 copies of the lowest tops. DFT tried 4 of the lowest paths, and a lower one may exist. Moves between sites and conformers are taken to be faster than the step. One calculator jumped between all these structures, which is the likely cause of any warning on its trajectory's energy.", "known_errors": ["Against 15 barriers of small molecules on Ru, Rh, Ir and NiAl, derived from measurements (three are those of functionals that match molecular beams, one of them RPBE), the mean absolute error was 0.41 eV (46% of the mean size) in rev-vdW-DF2, 0.50 (55%) in r²SCAN+rVV10, 0.35 (39%) in optB88-vdW and 0.16 (18%) in RPBE. On average rev-vdW-DF2 put the 7 from the gas 0.56 eV (77%) too low, the 5 splittings on the surface 0.29 eV (31%) too low and the 3 recombinations 0.28 eV (22%) too high. In rev-vdW-DF2, 29 differences between them of over 0.2 eV (0.87 on average) were 58% off, and 86% had the right sign. So rev-vdW-DF2 missed our pass mark (0.2 eV and 25%, with differences under 50% off and 85% right in sign). RPBE met it. Trends between faces are barely tested. No measured case had a halogen, a precursor or a large ligand, or was on Mo or a silicide.", "A random 162 steps were searched again on PET-MAD alone, about three times as hard and from another seed. In rev-vdW-DF2 its top was over 0.1 eV lower (about 14% of a typical barrier) in 24, and that much higher in 11. Only 10 of the lower ones were converged saddles that lead to the products, and those were at most 0.5 eV lower.", "As a test of the program alone, VASP made r²SCAN+rVV10 single points on the same structures for 1099 steps of smaller fragments without spin. Its barriers differed from our DFT code's by a mean 0.004 eV (0.6% of their mean size), and by at most 0.03."], "outcome": "The top is a saddle that was converged on DFT's forces, with a negative curvature along its mode. DFT relaxations from its two sides gave the structures before and after it. Those could stop at 0.05 eV/Å, so either may be a shelf and no true minimum.", "top_above_the_reactants_eV": {"rev-vdW-DF2": 1.09, "r²SCAN+rVV10": 1.11, "optB88-vdW": 1.17, "RPBE": 1.11, "range": "0.08 eV, 7% of their mean size (0.08 eV without RPBE)"}, "reaction_energy_eV": {"rev-vdW-DF2": 0.75, "r²SCAN+rVV10": 0.67, "optB88-vdW": 0.85, "RPBE": 0.79, "range": "0.18 eV, 24% of their mean size (0.18 eV without RPBE)", "signs": "agree"}, "rates": {"about": "By transition-state theory, at kT/h over the highest in free energy of the top and the two sides, with no tunnelling, diffusion or count of equivalent paths. Where two fragments meet, a constant is per site, and is to be multiplied by both coverages. The adsorbate's atoms vibrate harmonically on a rigid slab, with imaginary modes and those under 50 cm⁻¹ raised to that, which understates the entropy of what is loosely bound.", "°C": [200, 300, 400], "forward": {"rev-vdW-DF2_zero_point_change_to_the_top_eV": -0.08, "rev-vdW-DF2_prefactor_over_the_top_at_300_°C_per_s": "2.4e+13", "log10_rate_constant_per_s": {"rev-vdW-DF2": [2.6, 4.5, 5.9], "r²SCAN+rVV10": [2.3, 4.3, 5.7], "optB88-vdW": [1.8, 3.9, 5.3], "RPBE": [2.4, 4.4, 5.8], "range": [0.8, 0.6, 0.6], "range_without_RPBE": [0.8, 0.6, 0.6]}}, "backward": {"rev-vdW-DF2_zero_point_change_to_the_top_eV": 0.01, "rev-vdW-DF2_prefactor_over_the_top_at_300_°C_per_s": "6.4e+12", "log10_rate_constant_per_s": {"rev-vdW-DF2": [9.1, 9.7, 10.2], "r²SCAN+rVV10": [8.0, 8.8, 9.4], "optB88-vdW": [9.3, 9.9, 10.4], "RPBE": [9.4, 10.0, 10.4], "range": [1.4, 1.2, 1.0], "range_without_RPBE": [1.3, 1.1, 1.0]}}}, "in_rev-vdW-DF2": {"apart": {"Si(CH3)2(OCH(CH2N(CH3)2)(CH3))*": "N to 1 Cu; O to 1 Cu; Si to 2 Cu", "CH3*": "C to 3 Cu", "Si(CH3)(OCH(CH2N(CH3)2)(CH3))*": "Si to 3 Cu"}, "along_the_path": {"before": {"eV_against_the_top_on_the_structures_mesh": -1.04, "parting_Si20–C25_Å": 1.9, "bonded": "N to 1 Cu; Si to 2 Cu"}, "top": {"eV_against_the_top_on_the_structures_mesh": 0.0, "parting_Si20–C25_Å": 2.87, "bonded": "Si to 3 Cu; C to 1 Cu"}, "after": {"eV_against_the_top_on_the_structures_mesh": -0.01, "parting_Si20–C25_Å": 3.13, "bonded": "Si to 3 Cu; C to 2 Cu"}}, "at_the_top": {"bonds_to_the_slab_Å": {"Si20–Cu(s)": [2.37, 2.38, 2.46], "C25–Cu(s)": [2.09]}, "own_bonds_Å": {"C1–C5": 1.52, "C5–C7": 1.52, "C7–N10": 1.48, "N10–C11": 1.48, "N10–C15": 1.48, "C5–O19": 1.43, "O19–Si20": 1.67, "Si20–C21": 1.89}, "bader_charge_e": 0.01, "bader_charges_e": {"C1": 0.02, "C5": 0.49, "C7": 0.31, "N10": -0.92, "C11": 0.29, "C15": 0.3, "O19": -1.34, "Si20": 1.7, "C21": -0.7, "C25": -0.3}, "work_function_eV": {"clean": 5.04, "with_it": 4.04}, "d_band_centre_of_the_bonded_atoms_when_clean_eV": -2.45, "largest_move_of_a_slab_atom_Å": 0.35, "wavenumbers_cm-1": "92i 40 56 70 82 90 95 101 121 151 161 162 169 185 196 222 235 255 281 316 339 345 353 422 445 487 525 623 628 659 680 719 785 823 877 908 957 988 1007 1046 1073 1090 1128 1149 1160 1168 1214 1218 1246 1275 1320 1350 1353 1364 1381 1381 1391 1399 1401 1411 1419 1426 1435 1437 1440 1444 2688 2779 2853 2866 2875 2927 2940 2953 2959 2974 2975 3006 3007 3013 3015 3018 3026 3057", "structure_Å": "C1 0.00 0.00 3.67; H2 -1.09 0.07 3.55; H3 0.25 0.03 4.74; H4 0.31 -0.97 3.26; C5 0.69 1.13 2.92; H6 0.44 1.04 1.84; C7 0.17 2.49 3.38; H8 0.38 2.62 4.46; H9 -0.92 2.44 3.26; N10 0.64 3.69 2.65; C11 -0.29 4.79 2.98; H12 -1.31 4.54 2.64; H13 0.03 5.71 2.48; H14 -0.31 4.97 4.07; C15 1.98 4.10 3.10; H16 2.73 3.34 2.85; H17 1.99 4.26 4.19; H18 2.26 5.04 2.59; O19 2.10 1.01 3.08; Si20 3.30 0.68 1.96; C21 4.73 0.53 3.19; H22 5.60 0.06 2.73; H23 4.40 -0.06 4.07; H24 5.01 1.53 3.53; C25 2.97 -2.17 2.08; H26 2.37 -3.11 2.02; H27 3.96 -2.45 2.45; H28 2.46 -1.58 2.86; Cu(s) 3.18 -1.04 0.34; Cu(s) 2.00 1.25 -0.04; Cu(s) 4.49 1.28 -0.01"}}, "notes": ["Whatever has over nine atoms other than H is in a wider cell than the rest. Each energy is taken against its own cell's clean slab."], "run_times": ["a search for a fragment's poses with the learned potential PET-MAD (128 atoms): 1,869 s on 16 vCPUs (Intel Xeon).", "a search for a step's saddles with the learned potential PET-MAD (128 atoms): 3,062 s on 16 vCPUs (Intel Xeon).", "rev-vdW-DF2 search for a saddle and its ends in our DFT code, with the learned potential PET-MAD choosing the steps, 2 runs (128 atoms): 1,434 to 3,360 s each on 16 vCPUs (AMD EPYC, Intel Xeon).", "rev-vdW-DF2 relaxation of a slab in our DFT code (100 atoms): 52 s on 16 vCPUs (AMD EPYC).", "rev-vdW-DF2 single point on a slab in our DFT code, with a search for lower electronic states, 3 runs (100 to 128 atoms): 39 to 1,214 s each on 16 vCPUs (AMD EPYC, Intel Xeon).", "r²SCAN+rVV10 single point on a slab in our DFT code, with a search for lower electronic states, 2 runs (100 to 128 atoms): 264 to 410 s each on 16 vCPUs (AMD EPYC, Intel Xeon).", "optB88-vdW single point on a slab in our DFT code, with a search for lower electronic states, 2 runs (100 to 128 atoms): 194 to 225 s each on 16 vCPUs (Intel Xeon).", "RPBE single point on a slab in our DFT code, with a search for lower electronic states, 2 runs (100 to 128 atoms): 118 to 144 s each on 16 vCPUs (Intel Xeon).", "searches for saddles and their ends with a learned potential, and not DFT (128 atoms): 31 s on one shared H100.", "rev-vdW-DF2 force constants of an adsorbate by finite differences in our DFT code, 5 runs (128 atoms): 1,600 to 2,324 s each on 16 vCPUs (AMD EPYC, Intel Xeon)."]}